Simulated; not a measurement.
{"material": "monolayer PtS₂ on Cu(111)", "family": "contacts to monolayer semiconductors", "design": {"channel": "PtS2", "contact": "Cu", "face": null}, "system": "monolayer PtS₂ on Cu(111)", "channel": "PtS₂", "contact": "Cu", "contact_structure": "fcc", "contact_face": "(111)", "method": "One unstrained sheet on a slab of the contact, relaxed in r²SCAN+rVV10 by our DFT code, with 0.1 eV of Gaussian smearing, from a structure that the learned potential PET-MAD had chosen and relaxed. The free sheet's HSE06 band edges, with spin–orbit shifts from r²SCAN in VASP, are placed by the electrostatic potential at the sheet's innermost atoms. The values are the cells' weighted mean.", "check_against_measurements": {"summary": "Against published spectra of 18 monolayers on clean conductors (such as those of Bruix et al.), hole barriers were 0.20 eV off (root mean square, and 0.64 at worst), and the change from one channel to another 0.13 eV off, while three monolayer transistors' electron barriers (Xing et al. and Liu et al.) were 0.16 to 0.63 eV under the calculated ones. The change from one contact to another is much less sure: in those spectra it was 0.23 eV off, no better than predicting no change (0.20), and in devices, mostly of thicker flakes that were calculated as one sheet, it was 0.34 eV off against 0.42, a gain that rests on one laboratory's series, with only 5 of 14 large calculated changes measured at half their size or more. One more measured contact gave no result, as its relaxation didn't settle. A later comparison, with one spectrum each of MoSSe, WSSe, PtTe₂, phosphorene, arsenene and PbI₂ (such as that of Sakano et al.), was worse: their hole barriers were 0.38 eV off (0.73 for phosphorene), and a change of channel 0.41 eV, against 0.73 for predicting none. Beyond those, only the dichalcogenides of Mo and W, PtSe₂, InSe and GaSe were compared. The other properties, the metallic compounds and most of the other contacts weren't.", "properties": {"electron barrier": {"bar": "missed, with an error of 0.23 eV in a change of contact in spectra, against 0.20 for predicting no change, though it met the bar in devices and, over all the spectra, for a change of channel", "least_change_taken_as_resolved": "0.45 eV"}, "hole barrier": {"bar": "missed, with an error of 0.23 eV in a change of contact in spectra, against 0.20 for predicting no change, though it met the bar in devices and, over all the spectra, for a change of channel", "least_change_taken_as_resolved": "0.45 eV"}}, "failed": {"a barrier's change between two contacts, against spectra": "an error in a change of 0.23 eV, against a bar of 0.40 and 0.20 for predicting no change, though it beat that against devices"}}, "limits": "This is an ideal, clean and static contact to an undoped sheet, unlike a metal that is evaporated straight onto one. The free sheet's edges are moved rigidly, which leaves out the contact's screening of the gap and the mixing of their states. Barriers read from transistors can be far lower. Only Fe, Co and Ni have spin, and no charge density wave is looked for. The sheet can shift one thin slab's work function by up to about 0.3 eV.", "caution": "Some of these results are doubtful; see the notes after them.", "definitions": "The electron barrier is the sheet's conduction edge less the Fermi level, and the hole barrier the Fermi level less its valence edge. The spacing is between the two facing planes of atoms. The work of separation parts the two without letting either relax.", "free_sheet": {"lattice_A": [3.523, 3.523], "ionisation_energy_eV": 6.964, "electron_affinity_eV": 4.313}, "values": {"electron_barrier_eV": 1.013, "hole_barrier_eV": 1.637, "work_function_of_slab_underside_eV": 4.801, "vacuum_level_change_on_adding_sheet_eV": 0.346, "rigid_work_of_separation_J_per_m2": 1.305, "spacing_between_outer_planes_A": 2.133}, "cells": [{"contact_thickness": "5 planes", "contact_strains": [0.0268, 0.0268], "area_A2": 75.25, "weight": 0.5, "values": {"electron_barrier_eV": 1.008, "hole_barrier_eV": 1.642, "work_function_of_slab_underside_eV": 4.804, "vacuum_level_change_on_adding_sheet_eV": 0.336, "rigid_work_of_separation_J_per_m2": 1.292, "spacing_between_outer_planes_A": 2.135}, "largest_force_eV_per_A": 0.008, "structure_from_learned_potential": {"cell_A": [[-1.762, 9.154, 0.0], [-7.047, -6.103, 0.0], [0.0, 0.0, 26.8]], "symbols": ["Pt", "S", "S", "Pt", "S", "S", "Pt", "S", "S", "Pt", "S", "S", "Pt", "S", "S", "Pt", "S", "S", "Pt", "S", "S", "Cu", "Cu", "Cu", "Cu", "Cu", "Cu", "Cu", "Cu", "Cu", "Cu", "Cu", "Cu", "Cu", "Cu", "Cu", "Cu", "Cu", "Cu", "Cu", "Cu", "Cu", "Cu", "Cu", "Cu", "Cu", "Cu", "Cu", "Cu", "Cu", "Cu", "Cu", "Cu", "Cu", "Cu", "Cu", "Cu", "Cu", "Cu", "Cu", "Cu", "Cu", "Cu", "Cu", "Cu", "Cu", "Cu", "Cu", "Cu", "Cu", "Cu", "Cu", "Cu", "Cu", "Cu", "Cu", "Cu", "Cu", "Cu", "Cu", "Cu", "Cu", "Cu", "Cu", "Cu", "Cu"], "positions_A": [[-6.312, -3.345, 18.469], [-6.325, -1.322, 19.739], [-4.52, -2.313, 17.259], [-8.06, -0.3, 18.472], [-8.031, 1.73, 19.749], [-6.294, 0.728, 17.167], [-4.545, -0.297, 18.519], [-4.55, 1.769, 19.739], [-2.775, 0.697, 17.276], [-6.304, 2.756, 18.45], [-6.324, 4.772, 19.74], [-4.548, 3.785, 17.164], [-1.018, -0.292, 18.538], [-1.016, 1.773, 19.747], [0.727, 0.709, 17.19], [-2.776, 2.764, 18.47], [-2.763, 4.78, 19.739], [-1.024, 3.775, 17.13], [-4.542, 5.806, 18.519], [-4.55, 7.839, 19.8], [-2.804, 6.845, 17.279], [0.018, 0.039, 15.063], [-1.092, 2.372, 15.045], [-2.604, 0.262, 15.068], [-4.082, -1.914, 15.066], [-5.548, -4.003, 15.055], [-2.146, 4.691, 15.045], [-3.684, 2.587, 15.059], [-5.189, 0.467, 15.064], [-6.652, -1.656, 15.036], [-3.217, 7.041, 15.069], [-4.723, 4.896, 15.062], [-6.232, 2.824, 15.042], [-7.704, 0.724, 15.062], [-7.589, 2.191, 13.052], [-6.911, -4.616, 13.052], [-1.355, -0.626, 13.052], [-4.607, 6.416, 13.052], [-6.098, 4.303, 13.052], [-0.949, 3.834, 13.052], [-2.439, 1.721, 13.052], [-3.93, -0.391, 13.052], [-5.42, -2.504, 13.052], [-2.033, 6.181, 13.052], [-3.523, 4.068, 13.052], [-5.014, 1.956, 13.052], [-6.504, -0.156, 13.052], [-6.369, 1.33, 11.028], [-7.453, 3.677, 11.028], [-1.897, 7.667, 11.028], [-3.388, 5.555, 11.028], [-4.878, 3.442, 11.028], [-6.776, -3.13, 11.028], [-1.22, 0.861, 11.028], [-2.71, -1.252, 11.028], [-4.201, -3.364, 11.028], [-7.86, -0.782, 11.028], [-2.304, 3.208, 11.028], [-3.794, 1.095, 11.028], [-5.285, -1.017, 11.028], [-5.149, 0.469, 9.002], [-6.234, 2.816, 9.002], [-7.724, 0.704, 9.002], [-2.168, 4.694, 9.002], [-3.659, 2.582, 9.002], [-5.556, -3.99, 9.002], [0.0, 0.0, 9.002], [-3.252, 7.041, 9.002], [-4.743, 4.929, 9.002], [-6.64, -1.643, 9.002], [-1.084, 2.347, 9.002], [-2.575, 0.235, 9.002], [-4.065, -1.878, 9.002], [-3.93, -0.391, 7.0], [-5.014, 1.956, 7.0], [-6.504, -0.156, 7.0], [-0.949, 3.834, 7.0], [-2.439, 1.721, 7.0], [-6.098, 4.303, 7.0], [-7.589, 2.191, 7.0], [-2.033, 6.181, 7.0], [-3.523, 4.068, 7.0], [-5.42, -2.504, 7.0], [-6.911, -4.616, 7.0], [-1.355, -0.626, 7.0], [-4.607, 6.416, 7.0]]}, "structure_after_dft": {"cell_A": [[-1.762, 9.154, 0.0], [-7.047, -6.103, 0.0], [0.0, 0.0, 26.8]], "symbols": ["Pt", "S", "S", "Pt", "S", "S", "Pt", "S", "S", "Pt", "S", "S", "Pt", "S", "S", "Pt", "S", "S", "Pt", "S", "S", "Cu", "Cu", "Cu", "Cu", "Cu", "Cu", "Cu", "Cu", "Cu", "Cu", "Cu", "Cu", "Cu", "Cu", "Cu", "Cu", "Cu", "Cu", "Cu", "Cu", "Cu", "Cu", "Cu", "Cu", "Cu", "Cu", "Cu", "Cu", "Cu", "Cu", "Cu", "Cu", "Cu", "Cu", "Cu", "Cu", "Cu", "Cu", "Cu", "Cu", "Cu", "Cu", "Cu", "Cu", "Cu", "Cu", "Cu", "Cu", "Cu", "Cu", "Cu", "Cu", "Cu", "Cu", "Cu", "Cu", "Cu", "Cu", "Cu", "Cu", "Cu", "Cu", "Cu", "Cu", "Cu"], "positions_A": [[-6.31, -3.335, 18.443], [-6.328, -1.321, 19.712], [-4.498, -2.3, 17.242], [-8.058, -0.3, 18.45], [-8.013, 1.73, 19.726], [-6.283, 0.73, 17.133], [-4.543, -0.29, 18.52], [-4.551, 1.784, 19.716], [-2.767, 0.687, 17.264], [-6.3, 2.761, 18.429], [-6.328, 4.768, 19.715], [-4.542, 3.796, 17.132], [-1.01, -0.284, 18.541], [-1.007, 1.788, 19.723], [0.724, 0.706, 17.159], [-2.766, 2.77, 18.449], [-2.751, 4.776, 19.717], [-1.02, 3.776, 17.063], [-4.536, 5.809, 18.522], [-4.547, 7.844, 19.794], [-2.811, 6.856, 17.266], [0.023, 0.032, 15.055], [-1.089, 2.362, 15.028], [-2.596, 0.252, 15.067], [-4.075, -1.905, 15.062], [-5.541, -4.006, 15.039], [-2.154, 4.687, 15.029], [-3.689, 2.578, 15.046], [-5.188, 0.474, 15.055], [-6.651, -1.653, 15.021], [-3.226, 7.043, 15.067], [-4.727, 4.893, 15.055], [-6.231, 2.823, 15.018], [-7.709, 0.727, 15.047], [-7.589, 2.191, 13.044], [-6.911, -4.616, 13.044], [-1.355, -0.626, 13.044], [-4.607, 6.416, 13.044], [-6.098, 4.303, 13.044], [-0.949, 3.834, 13.044], [-2.439, 1.721, 13.044], [-3.93, -0.391, 13.044], [-5.42, -2.504, 13.044], [-2.033, 6.181, 13.044], [-3.523, 4.068, 13.044], [-5.014, 1.956, 13.044], [-6.504, -0.156, 13.044], [-6.369, 1.33, 11.028], [-7.453, 3.677, 11.028], [-1.897, 7.667, 11.028], [-3.388, 5.555, 11.028], [-4.878, 3.442, 11.028], [-6.776, -3.13, 11.028], [-1.22, 0.861, 11.028], [-2.71, -1.252, 11.028], [-4.201, -3.364, 11.028], [-7.86, -0.782, 11.028], [-2.304, 3.208, 11.028], [-3.794, 1.095, 11.028], [-5.285, -1.017, 11.028], [-5.149, 0.469, 9.018], [-6.234, 2.816, 9.018], [-7.724, 0.704, 9.018], [-2.168, 4.694, 9.018], [-3.659, 2.582, 9.018], [-5.556, -3.99, 9.018], [0.0, 0.0, 9.018], [-3.252, 7.041, 9.018], [-4.743, 4.929, 9.018], [-6.64, -1.643, 9.018], [-1.084, 2.347, 9.018], [-2.575, 0.235, 9.018], [-4.065, -1.878, 9.018], [-3.93, -0.391, 7.029], [-5.014, 1.956, 7.029], [-6.504, -0.156, 7.029], [-0.949, 3.834, 7.029], [-2.439, 1.721, 7.029], [-6.098, 4.303, 7.029], [-7.589, 2.191, 7.029], [-2.033, 6.181, 7.029], [-3.523, 4.068, 7.029], [-5.42, -2.504, 7.029], [-6.911, -4.616, 7.029], [-1.355, -0.626, 7.029], [-4.607, 6.416, 7.029]]}}, {"contact_thickness": "6 planes", "contact_strains": [0.0268, 0.0268], "area_A2": 75.25, "weight": 0.5, "values": {"electron_barrier_eV": 1.019, "hole_barrier_eV": 1.632, "work_function_of_slab_underside_eV": 4.797, "vacuum_level_change_on_adding_sheet_eV": 0.355, "rigid_work_of_separation_J_per_m2": 1.317, "spacing_between_outer_planes_A": 2.132}, "largest_force_eV_per_A": 0.037, "structure_from_learned_potential": {"cell_A": [[-1.762, 9.154, 0.0], [-7.047, -6.103, 0.0], [0.0, 0.0, 28.828]], "symbols": ["Pt", "S", "S", "Pt", "S", "S", "Pt", "S", "S", "Pt", "S", "S", "Pt", "S", "S", "Pt", "S", "S", "Pt", "S", "S", "Cu", "Cu", "Cu", "Cu", "Cu", "Cu", "Cu", "Cu", "Cu", "Cu", "Cu", "Cu", "Cu", "Cu", "Cu", "Cu", "Cu", "Cu", "Cu", "Cu", "Cu", "Cu", "Cu", "Cu", "Cu", "Cu", "Cu", "Cu", "Cu", "Cu", "Cu", "Cu", "Cu", "Cu", "Cu", "Cu", "Cu", "Cu", "Cu", "Cu", "Cu", "Cu", "Cu", "Cu", "Cu", "Cu", "Cu", "Cu", "Cu", "Cu", "Cu", "Cu", "Cu", "Cu", "Cu", "Cu", "Cu", "Cu", "Cu", "Cu", "Cu", "Cu", "Cu", "Cu", "Cu", "Cu", "Cu", "Cu", "Cu", "Cu", "Cu", "Cu", "Cu", "Cu", "Cu", "Cu", "Cu", "Cu"], "positions_A": [[-6.651, 4.473, 20.55], [-6.656, 6.54, 21.769], [-4.885, 5.463, 19.299], [-8.408, 7.524, 20.476], [-8.432, 9.536, 21.772], [-6.654, 8.557, 19.202], [-4.88, 7.531, 20.498], [-4.864, 9.545, 21.769], [-3.126, 8.542, 19.154], [-6.646, 10.574, 20.556], [-6.65, 12.613, 21.828], [-4.914, 11.608, 19.303], [-1.371, 7.523, 20.498], [-1.387, 9.549, 21.767], [0.422, 8.557, 19.302], [-3.12, 10.568, 20.496], [-3.093, 12.601, 21.77], [-1.353, 11.595, 19.195], [-4.885, 13.629, 20.555], [-4.885, 15.688, 21.77], [-3.134, 14.633, 19.202], [-0.014, -0.015, 17.069], [-1.067, 2.368, 17.088], [-2.552, 0.236, 17.07], [-4.087, -1.871, 17.088], [-5.595, -3.991, 17.091], [-2.152, 4.733, 17.092], [-3.621, 2.591, 17.096], [-5.126, 0.438, 17.09], [-6.639, -1.64, 17.068], [-3.261, 7.065, 17.07], [-4.768, 4.961, 17.095], [-6.249, 2.783, 17.095], [-7.717, 0.684, 17.086], [-7.589, 2.191, 15.079], [-6.911, -4.616, 15.079], [-1.355, -0.626, 15.079], [-4.607, 6.416, 15.079], [-6.098, 4.303, 15.079], [-0.949, 3.834, 15.079], [-2.439, 1.721, 15.079], [-3.93, -0.391, 15.079], [-5.42, -2.504, 15.079], [-2.033, 6.181, 15.079], [-3.523, 4.068, 15.079], [-5.014, 1.956, 15.079], [-6.504, -0.156, 15.079], [-6.369, 1.33, 13.054], [-7.453, 3.677, 13.054], [-1.897, 7.667, 13.054], [-3.388, 5.555, 13.054], [-4.878, 3.442, 13.054], [-6.776, -3.13, 13.054], [-1.22, 0.861, 13.054], [-2.71, -1.252, 13.054], [-4.201, -3.364, 13.054], [-7.86, -0.782, 13.054], [-2.304, 3.208, 13.054], [-3.794, 1.095, 13.054], [-5.285, -1.017, 13.054], [-5.149, 0.469, 11.025], [-6.234, 2.816, 11.025], [-7.724, 0.704, 11.025], [-2.168, 4.694, 11.025], [-3.659, 2.582, 11.025], [-5.556, -3.99, 11.025], [0.0, 0.0, 11.025], [-3.252, 7.041, 11.025], [-4.743, 4.929, 11.025], [-6.64, -1.643, 11.025], [-1.084, 2.347, 11.025], [-2.575, 0.235, 11.025], [-4.065, -1.878, 11.025], [-3.93, -0.391, 9.003], [-5.014, 1.956, 9.003], [-6.504, -0.156, 9.003], [-0.949, 3.834, 9.003], [-2.439, 1.721, 9.003], [-6.098, 4.303, 9.003], [-7.589, 2.191, 9.003], [-2.033, 6.181, 9.003], [-3.523, 4.068, 9.003], [-5.42, -2.504, 9.003], [-6.911, -4.616, 9.003], [-1.355, -0.626, 9.003], [-4.607, 6.416, 9.003], [-2.71, -1.252, 7.0], [-3.794, 1.095, 7.0], [-5.285, -1.017, 7.0], [-6.776, -3.13, 7.0], [-1.22, 0.861, 7.0], [-4.878, 3.442, 7.0], [-6.369, 1.33, 7.0], [-7.86, -0.782, 7.0], [-2.304, 3.208, 7.0], [-4.201, -3.364, 7.0], [-7.453, 3.677, 7.0], [-1.897, 7.667, 7.0], [-3.388, 5.555, 7.0]]}, "structure_after_dft": {"cell_A": [[-1.762, 9.154, 0.0], [-7.047, -6.103, 0.0], [0.0, 0.0, 28.828]], "symbols": ["Pt", "S", "S", "Pt", "S", "S", "Pt", "S", "S", "Pt", "S", "S", "Pt", "S", "S", "Pt", "S", "S", "Pt", "S", "S", "Cu", "Cu", "Cu", "Cu", "Cu", "Cu", "Cu", "Cu", "Cu", "Cu", "Cu", "Cu", "Cu", "Cu", "Cu", "Cu", "Cu", "Cu", "Cu", "Cu", "Cu", "Cu", "Cu", "Cu", "Cu", "Cu", "Cu", "Cu", "Cu", "Cu", "Cu", "Cu", "Cu", "Cu", "Cu", "Cu", "Cu", "Cu", "Cu", "Cu", "Cu", "Cu", "Cu", "Cu", "Cu", "Cu", "Cu", "Cu", "Cu", "Cu", "Cu", "Cu", "Cu", "Cu", "Cu", "Cu", "Cu", "Cu", "Cu", "Cu", "Cu", "Cu", "Cu", "Cu", "Cu", "Cu", "Cu", "Cu", "Cu", "Cu", "Cu", "Cu", "Cu", "Cu", "Cu", "Cu", "Cu", "Cu"], "positions_A": [[-6.649, 4.48, 20.55], [-6.653, 6.553, 21.745], [-4.878, 5.452, 19.281], [-8.406, 7.529, 20.455], [-8.438, 9.533, 21.747], [-6.652, 8.564, 19.167], [-4.872, 7.536, 20.471], [-4.855, 9.539, 21.744], [-3.12, 8.548, 19.088], [-6.643, 10.573, 20.554], [-6.643, 12.616, 21.821], [-4.921, 11.614, 19.285], [-1.37, 7.533, 20.472], [-1.391, 9.552, 21.743], [0.439, 8.57, 19.285], [-3.118, 10.568, 20.473], [-3.08, 12.602, 21.746], [-1.342, 11.597, 19.162], [-4.877, 13.635, 20.55], [-4.876, 15.699, 21.742], [-3.129, 14.634, 19.163], [-0.012, -0.011, 17.054], [-1.072, 2.371, 17.072], [-2.56, 0.231, 17.054], [-4.091, -1.879, 17.071], [-5.592, -3.986, 17.082], [-2.147, 4.723, 17.082], [-3.633, 2.588, 17.09], [-5.134, 0.436, 17.082], [-6.639, -1.644, 17.046], [-3.256, 7.056, 17.052], [-4.76, 4.949, 17.089], [-6.242, 2.792, 17.09], [-7.711, 0.682, 17.072], [-7.589, 2.191, 15.069], [-6.911, -4.616, 15.069], [-1.355, -0.626, 15.069], [-4.607, 6.416, 15.069], [-6.098, 4.303, 15.069], [-0.949, 3.834, 15.069], [-2.439, 1.721, 15.069], [-3.93, -0.391, 15.069], [-5.42, -2.504, 15.069], [-2.033, 6.181, 15.069], [-3.523, 4.068, 15.069], [-5.014, 1.956, 15.069], [-6.504, -0.156, 15.069], [-6.369, 1.33, 13.049], [-7.453, 3.677, 13.049], [-1.897, 7.667, 13.049], [-3.388, 5.555, 13.049], [-4.878, 3.442, 13.049], [-6.776, -3.13, 13.049], [-1.22, 0.861, 13.049], [-2.71, -1.252, 13.049], [-4.201, -3.364, 13.049], [-7.86, -0.782, 13.049], [-2.304, 3.208, 13.049], [-3.794, 1.095, 13.049], [-5.285, -1.017, 13.049], [-5.149, 0.469, 11.034], [-6.234, 2.816, 11.034], [-7.724, 0.704, 11.034], [-2.168, 4.694, 11.034], [-3.659, 2.582, 11.034], [-5.556, -3.99, 11.034], [0.0, 0.0, 11.034], [-3.252, 7.041, 11.034], [-4.743, 4.929, 11.034], [-6.64, -1.643, 11.034], [-1.084, 2.347, 11.034], [-2.575, 0.235, 11.034], [-4.065, -1.878, 11.034], [-3.93, -0.391, 9.021], [-5.014, 1.956, 9.021], [-6.504, -0.156, 9.021], [-0.949, 3.834, 9.021], [-2.439, 1.721, 9.021], [-6.098, 4.303, 9.021], [-7.589, 2.191, 9.021], [-2.033, 6.181, 9.021], [-3.523, 4.068, 9.021], [-5.42, -2.504, 9.021], [-6.911, -4.616, 9.021], [-1.355, -0.626, 9.021], [-4.607, 6.416, 9.021], [-2.71, -1.252, 7.031], [-3.794, 1.095, 7.031], [-5.285, -1.017, 7.031], [-6.776, -3.13, 7.031], [-1.22, 0.861, 7.031], [-4.878, 3.442, 7.031], [-6.369, 1.33, 7.031], [-7.86, -0.782, 7.031], [-2.304, 3.208, 7.031], [-4.201, -3.364, 7.031], [-7.453, 3.677, 7.031], [-1.897, 7.667, 7.031], [-3.388, 5.555, 7.031]]}}], "notes_on_the_results": {"notes": ["the sheet is chemically bound, by over 1 J/m², so mixed states may lie in its gap, and the barriers only say where the free sheet's edges would lie"]}, "run_times": ["starting structure from the learned potential PET-MAD, 2 runs (86 to 99 atoms): 46 to 55 s each on 16 vCPUs (Intel Xeon).", "r²SCAN+rVV10 relaxation in our DFT code (86 atoms): 437 s on 16 vCPUs (AMD EPYC).", "r²SCAN+rVV10 single point in our DFT code, 2 runs (86 to 99 atoms): 199 to 396 s each on 60 vCPUs (AMD EPYC).", "r²SCAN+rVV10 single points on the whole and its two parts in our DFT code (86 atoms): 183 s on 16 vCPUs (Intel Xeon).", "r²SCAN+rVV10 relaxation in our DFT code (99 atoms): 190 s on 60 vCPUs (AMD EPYC).", "r²SCAN+rVV10 single points on the whole and its two parts in our DFT code (99 atoms): 131 s on 60 vCPUs (AMD EPYC)."]}